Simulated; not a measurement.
{"fragment": "AlI3", "formula": "AlI3", "covered_by": "CO*, 6 in the cell, or 6.6 a nm²", "face": "CoAl(110)", "about": "Part of a network of reactions for the thermal atomic layer deposition of CoAl on itself. The slab was cut from the crystal at rev-vdW-DF2's lattice (a = 2.839 Å), and is 6.2 Å thick, with its lowest 50% of atoms held and Al and Co outermost. It's the face that NiAl and RhAl have lowest in rev-vdW-DF2, and its surface energy is 5% above that of CoAl's own lowest, (210), at the middle of the film's range of chemical potentials. In rev-vdW-DF2's tests of this slab with Cl, CO and an adatom, a finer k-mesh than the energies' moved an energy of adsorption by up to 0.02 eV (0.8%), a wider cell (where the site was the same) by 0.006 eV (0.3%), and more held layers by 0.04 eV (1.9%), where the percentages are of those energies' mean size. The clean slab has no moment in rev-vdW-DF2, but r²SCAN+rVV10 has a magnetic state that is 41 meV an atom lower, which isn't used.", "method": "Plane-wave PAW DFT in our DFT code. rev-vdW-DF2 made the structures and vibrations, from starts that learned potentials proposed, and r²SCAN+rVV10, optB88-vdW and RPBE are single points on those structures. optB88-vdW is close kin to rev-vdW-DF2, so their agreement shows little. RPBE has no dispersion, so it binds large fragments too weakly, to the slab and to each other. A star marks what is adsorbed. Energies are electronic, with no zero-point energy unless they say so. PET-MAD ran with D3 dispersion. The slab is Al32Co32, with its lowest 32 atoms held, in a cell of 0.91 nm² by 25 Å, with a dipole correction. Its k-mesh is 2×2 shifted for structures and 3×3 shifted for energies, which are extrapolated from a Gaussian smearing of 0.2 eV. Each energy had a search for lower electronic states. rev-vdW-DF2's also tested for a magnet, and the other methods have spin only where it found one. In a bond or a structure the slab's atoms are marked (s) and the layer's (l), and z is from the slab's highest atom under the layer alone. Atoms count as bonded within 1.22 times the sum of their covalent radii plus 0.1 Å, and hollows of different stacking aren't told apart. Wavenumbers are with the slab held still, so by the reduced mass the stretch of a bond to one of its atoms is too low, by up to about half where that atom is much the lighter. The layer is held still too, so the stretch of a heavy atom's bond to one of its light atoms can be several times too low. The layer's copies are spectators, and whatever the equation names is added to them. Every structure has that same count, which stay whole on the slab but are arranged anew, and its energy is taken against the layer alone, as its own search arranged it, which needn't be the lowest way. What is added can squeeze the spectators into the rest of a small cell, which can cost more than on a wide face at this coverage. Only a metal atom that is added, bare or in a complex, may bond to spectators, and not if one of its ligands is their like. Any other bond to one counts as another species, and so as another step. Whether such a layer would form, or last at a process's temperature, isn't tested here.", "the_layer_alone_in_rev-vdW-DF2": {"copies_by_their_bonds": {"C to 1 Co": 6}}, "known_errors": ["Against 9 binding energies of H, O and small molecules on Ru, Rh and Ir, derived from measurements, the mean absolute error was 0.33 eV (29% of the mean size) in rev-vdW-DF2, 0.49 (43%) in r²SCAN+rVV10, 0.33 (29%) in optB88-vdW and 0.29 (25%) in RPBE. In rev-vdW-DF2, all of them were too strong. RPBE's error is mostly that of NH₃ and two alkanes, which it binds too weakly or not at all. In rev-vdW-DF2, 7 differences between them of over 0.2 eV (0.61 on average) were 25% off, and 100% had the right sign. So rev-vdW-DF2 missed our pass mark (0.2 eV and 25%, with differences under 50% off and 85% right in sign). Trends between faces are barely tested. No measured case had a halogen, a precursor or a large ligand, or was on Mo or a compound.", "In all 26 whole reactions that were checked against tabulated enthalpies (of metal halides, carbonyls and RuO₄), all four methods put the way from the gaseous precursor to the film too far uphill, by a mean 1.6 to 1.9 eV a molecule (47% to 57% of the mean size). Their spread doesn't show this error, and how it's shared among the steps is unknown.", "That check is of clean faces. Among spectators only two values were checked, water's binding among O on Ru and CO's barrier to burning among O on Rh (with 0.44 of a layer, against the measured 0.5), and the mean absolute error was 0.18 eV (20% of the mean size) in rev-vdW-DF2, 0.33 (37%) in r²SCAN+rVV10, 0.18 (21%) in optB88-vdW and 0.27 (30%) in RPBE. These are too few for a pass.", "A lower arrangement may exist. A fragment that is no step's reactant has seldom had such a start.", "Of 161 random states and tops on covered faces, a search twice as long from another seed found one lower by over 0.1 eV for 29 (18%), by 1.12 eV at most, and only a higher one for 25. It found one for 1 of the 2 that had none.", "In 14 random cases with no spin in the narrower cells, VASP's r²SCAN+rVV10 gave the saddles' heights over their two ends within 0.008 eV of this program's on average (1.0% of their mean size), and 0.04 eV at worst."], "search": "The learned potential PET-MAD relaxed 56 starts, and then 32 changes to the lowest. The starts brought the free molecule down onto the layer or into a hole in it, or took its poses from the clean face, so a lower form may lie behind a barrier. Some were set aside, as it broke up (1 start). Another learned potential relaxed the lowest again. DFT relaxed 4 of the proposed structures.", "reaction": "AlI3(g) → AlI3*", "its_energy_eV": {"covered": {"rev-vdW-DF2": -1.43, "r²SCAN+rVV10": -1.69, "optB88-vdW": -1.51, "RPBE": 0.21, "range": "1.90 eV, 157% of their mean size (0.26 eV without RPBE)", "signs": "differ, but only by RPBE's"}, "clean": {"rev-vdW-DF2": -3.56, "r²SCAN+rVV10": -3.9, "optB88-vdW": -3.36, "RPBE": -2.09}}, "rise_from_the_clean_face_eV": {"rev-vdW-DF2": 2.13, "r²SCAN+rVV10": 2.21, "optB88-vdW": 1.84, "RPBE": 2.3, "range": "0.46 eV, 22% of their mean size (0.37 eV without RPBE)", "signs": "agree"}, "entrance": "PET-MAD pressed the molecule through the layer onto the slab and lifted it off in several ways, and DFT relaxed only the highest point of the lowest one or two, with the height of its centre held and springs that keep its bonds from stretching far, which can raise it. A point whose layer then moved by over 0.8 Å is passed over, so the easiest way in may be lower. It lay 4.7 Å from the slab, and at -0.47 eV against the free molecule in rev-vdW-DF2. So no clear barrier over the gas was seen, but the potential may hide one further in. The layer moved by up to 0.7 Å in that relaxation, so a point further in may lie higher.", "in_rev-vdW-DF2": {"bonded": "I to 1 Co; Al to a spectator's O", "bonded_on_the_clean_face": "Al to 2 Al and 2 Co; I to 2 Al and 2 Co (×2)", "bonds_to_the_slab_Å": {"I3–Co(s)": [2.61]}, "own_bonds_Å": {"Al1–I2": 2.47, "Al1–I3": 2.77, "Al1–I4": 2.47}, "bader_charge_e": 0.41, "bader_charges_e": {"Al1": 2.19, "I2": -0.66, "I3": -0.46, "I4": -0.66}, "work_function_eV": {"the_layer_alone": 5.87, "with_it": 5.87}, "wavenumbers_cm-1": "14 30 30 36 46 64 73 105 129 241 399 413", "to_the_nearest_spectators_Å": ["Al1–O(l) 1.82", "I2–O(l) 3.47", "I4–O(l) 3.47"], "structure_Å": "Al1 0.00 0.00 3.82; I2 -1.71 1.30 5.05; I3 -1.45 -2.00 2.56; I4 1.79 -1.20 5.04; Co(s) -1.64 -2.33 -0.02; O(l) 0.72 1.02 2.50; O(l) -3.95 2.67 2.79; O(l) 3.85 -2.84 2.79"}, "notes": ["AlI3* is bound differently on the clean face (Al to 2 Al and 2 Co; I to 2 Al and 2 Co (×2)), so the two faces' values are of unlike states."], "doubts": ["Some of these results are doubtful; see the notes after them."], "notes_on_the_results": {"doubts": ["On PET-MAD 92 of 112 starts of AlI3* on the clean face broke up, so it may split as it lands. Its state is only the lowest that stayed whole.", "In AlI3* on the clean face one Al–I bond is 3.16 Å, against another's 2.51, so that ligand has nearly left.", "In AlI3* on the clean face one Al–I bond is 3.16 Å, against another's 2.51, so that ligand has nearly left."]}, "run_times": ["a search for a fragment's layers with the learned potential PET-MAD (92 atoms): 2,304 s on 16 vCPUs (AMD EPYC).", "anneals by molecular dynamics, and relaxations with a learned potential, and not DFT (76 atoms): 90 s on one shared H100.", "relaxations with a learned potential, and not DFT, 2 runs (76 to 80 atoms): 1 to 2 s each on one shared H100.", "rev-vdW-DF2 relaxation of a slab in our DFT code, 8 runs (76 to 80 atoms): 44 to 352 s each on 16 vCPUs (AMD EPYC).", "rev-vdW-DF2 single point on a slab in our DFT code, with a search for lower electronic states, 7 runs (76 to 80 atoms): 32 to 1,211 s each on 16 vCPUs (AMD EPYC, Intel Xeon).", "a search for a fragment's poses with the learned potential PET-MAD (68 atoms): 641 s on 16 vCPUs (AMD EPYC).", "a search for a fragment's poses among spectators with the learned potential PET-MAD (80 atoms): 737 s on 16 vCPUs (AMD EPYC).", "r²SCAN+rVV10 single point on a slab in our DFT code, with a search for lower electronic states, 4 runs (76 to 80 atoms): 107 to 139 s each on 16 vCPUs (AMD EPYC, Intel Xeon).", "optB88-vdW single point on a slab in our DFT code, with a search for lower electronic states, 4 runs (76 to 80 atoms): 37 to 195 s each on 16 vCPUs (AMD EPYC, Intel Xeon).", "RPBE single point on a slab in our DFT code, with a search for lower electronic states, 4 runs (76 to 80 atoms): 24 to 48 s each on 16 vCPUs (AMD EPYC, Intel Xeon).", "rev-vdW-DF2 force constants of an adsorbate by finite differences in our DFT code (80 atoms): 431 s on 16 vCPUs (Intel Xeon).", "rev-vdW-DF2 relaxation with a molecule's height held in our DFT code, with the learned potential PET-MAD choosing the steps, 2 runs (80 atoms): 54 to 235 s each on 16 vCPUs (AMD EPYC, Intel Xeon)."]}